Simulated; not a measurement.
{"formula": "GaCrF5", "space_group": "Immm", "property": "magnetic ground state among collinear orders", "method": {"name": "r²SCAN+U (U = 1 eV on Cr)", "program": "dft", "known_error": "On oxides and halides with a U in our tests, it told rightly whether a magnet has a net moment or is an antiferromagnet in 158 of 184, missed measured ordered moments by 0.3 μB on average, and gave an order to 10 of 11 that really have none. Its competing phases and elements may have used any of our builds. Put on one zero, their energies agreed within 0.13 meV per atom in nine of ten, but about one magnetic run in fifty ended in another state."}, "notes": ["The moments are spins alone, and a site's is that within a sphere whose radius is about 0.4 of its atom's shortest bond.", "In our tests on five chlorides and bromides, the gap in r²SCAN with a U was up to 1.5 eV too narrow. We have tested no fluoride, whose gap may be several eV too narrow."], "caution": "Some of these results are doubtful; see the notes after them.", "structure": {"cell": {"a": 3.749, "b": 6.281, "c": 7.639}, "sites": [["Ga", "2a", 0, 0, 0], ["Cr", "2c", 0.5, 0.5, 0], ["F", "2b", 0, 0.5, 0.5], ["F", "4g", 0, 0.2997, 0], ["F", "4i", 0, 0, 0.2456]], "relaxed_in": "r²SCAN+U (U = 1 eV on Cr)", "starting_structure": "a calculated one from the Alexandria database"}, "values": {"magnetic_order": "antiferromagnetic", "kind_of_order_is_decided_in_this_method": true, "net_moment_μB_per_formula_unit": 0.0, "site_moments_μB": {"Cr": [3.11, -3.11]}, "list_of_orders": [{"order": "the ground state's order (spins opposed in all of the Cr–Cr pairs at 3.75 Å, half at 5.29 Å and all at 6.28 Å)", "energy_meV_per_magnetic_atom": -1.1}, {"order": "spins opposed in all of the Cr–Cr pairs at 3.75 Å, half at 5.29 Å and none at 6.28 Å", "energy_meV_per_magnetic_atom": -1.0}, {"order": "spins opposed in half of the Cr–Cr pairs at 3.75 Å, 1/4 at 5.29 Å and none at 6.28 Å", "energy_meV_per_magnetic_atom": -0.5}, {"order": "spins opposed in half of the Cr–Cr pairs at 3.75 Å, 3/4 at 5.29 Å and none at 6.28 Å", "energy_meV_per_magnetic_atom": -0.2}, {"order": "parallel spins", "energy_meV_per_magnetic_atom": 0}]}, "ground_state": {"method": "r²SCAN+U", "program": "dft", "energy_above_hull_meV_per_atom": 60}, "notes_on_the_results": {"notes": ["By their coarse meshes of k-points, the list's energies can be several meV off.", "Spins are opposed in all of the Cr–Cr pairs at 3.75 Å and in half at 5.29 Å. The spins form alternating (110) layers, 3.2 Å apart.", "This is the lowest state found from seven collinear starts. The list's distances and energies, per Cr, are from rougher runs with fewer k-points, on the structure relaxed from parallel spins. With the full k-points, and relaxed only where that promised a gain, this state lies 1.1 meV per Cr below parallel spins. Relaxing this order promised next to no gain, so its structure is the one to which the parallel start relaxed. The list leaves out further states, from +0.3 up.", "The electrons with a U may settle in several states, and this is the lowest that a search found in this cell."]}}